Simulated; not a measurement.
{"formula": "FeP4", "space_group": "P2_1/c", "property": "doping limits", "method": {"name": "r²SCAN supercells of the charged native defects, at one k-point, corrected for their size, and set against HSE06's band edges", "program": "VASP 6.6.1, with our DFT code for the band edges and the permittivity, and pydefect 0.10.1 for the correction", "known_error": "Where two crystals' limits differed by 0.75 eV or more, the one with the lower value had reached the higher measured carrier density in 26 of 26 p-type pairs, mostly against three oxides, and 36 of 47 n-type ones, and in wide gaps the limits can be too hopeful by 0.7 eV or more."}, "notes": ["A limit is the Fermi level at which the first of these native defects costs nothing, and says nothing of whether a dopant dissolves or is shallow.", "The remaining notes are on the crystal's structure and ground state.", "A real form can lie above another if it is made at high pressure or temperature. DFT can also misrank two forms, as r²SCAN puts rutile above anatase, and hcp Co above bcc.", "r²SCAN puts the magnetic metals Cr, Fe and Co too low in energy beside many of their compounds, so one that has been made can seem unstable, most of all where that element is among its competing phases.", "The gap in r²SCAN is typically 20 to 30% too narrow, by our tests."], "caution": "The crystal's structure or ground state is in some doubt; see the notes after the results.", "structure": {"cell": {"a": 4.615, "b": 13.641, "c": 6.997, "beta": 101.57}, "sites": [["Fe", "2a", 0, 0, 0], ["Fe", "4e", 0.1426, 0.1695, 0.3812], ["P", "4e", 0.0725, 0.7249, 0.8644], ["P", "4e", 0.1961, 0.5535, 0.2506], ["P", "4e", 0.2636, 0.6129, 0.6953], ["P", "4e", 0.3455, 0.1072, 0.1465], ["P", "4e", 0.3686, 0.056, 0.5706], ["P", "4e", 0.4927, 0.2195, 0.9686]], "relaxed_in": "r²SCAN", "starting_structure": "a calculated one from the Materials Project"}, "values": {"host_band_gap_eV": 2.04, "p_type_limit_above_valence_band_eV": 0.02, "n_type_limit_below_conduction_band_eV": -0.43, "growth_for_these_limits": "the best for each doping"}, "ground_state": {"method": "r²SCAN", "program": "our DFT code", "energy_above_hull_meV_per_atom": 6, "magnetic_order": "none"}, "notes_on_the_results": {"notes": ["The limits are from vacancies of Fe and P; interstitial Fe and P; the antisites Fe on P and P on Fe. Of the sites of P, only three were calculated. Net charges are in brackets, with any spin. The elements' usual charges are no guide here, so each is taken with its electrons paired at growing charges of both signs, up to one that is too great for it, and beyond 4 only as far as its ions' full charges lead. Unpaired electrons are tried where one of those states has a level for them. A listed state needn't be the defect's stable one anywhere in the gap, and at a high charge may include carriers that the host traps beside it. High spins are tried on an added Fe atom, but seldom on those around a defect. A defect that rebuilds its bonds in a way that wasn't calculated may cost less, which would make a limit too hopeful. The supercell has 120 atoms, and its images lie 10.4 Å apart. There, at one mean-value k-point, away from Γ, VASP relaxed 165 defect structures with PBEsol, and then, with r²SCAN, each defect's best at each charge that it held. A relaxation stops, often at its first step in the second functional, once it is predicted to gain under 4 meV more in the first or 8 meV in the second, and that gain is counted. One that runs out of steps may have up to 50 meV left. The size correction (after Kumagai and Oba) uses a static permittivity of 19 to 21 by axis.", "Aligned by the mean electrostatic potential, HSE06's valence-band top lies 0.50 eV below r²SCAN's, and its conduction-band bottom 0.32 eV above r²SCAN's, whose gap is 1.22 eV with the supercell's settings. HSE06 may make the gap of a non-magnetic compound of Fe far too wide, as it does that of pyrite, FeS₂, by over 1 eV, and the limits then too deep. The chemical potentials are bounded by the crystal's competing phases, calculated in our DFT code with r²SCAN at 0 K. Any lower form of its own formula is ignored.", "p-type limit: 0.02 eV, counted from the valence-band top into the gap. With the Fermi level there, P on Fe (3+) costs nothing. By HSE06's edges that is too near the edge to tell whether p-type doping is hindered. This is in the growth that favours p-type doping most, with chemical potentials, counted from the elements at 0 K, of −0.86 eV for Fe and −0.22 eV for P, in equilibrium with solid FeP₂ from the Materials Project.", "In that growth, with the Fermi level at the valence-band top, the formation energies, in the order in which the donors would pin it, are −0.06 eV for P on Fe (3+), 0.82 eV for P on Fe (2+, spin 1/2), 1.43 eV for Fe on P (3+, spin 1), 1.96 eV for interstitial Fe (4+), 2.64 eV for Fe on P (5+, spin 1), 2.21 eV for Fe on P (4+, spin 3/2), 1.68 eV for interstitial Fe (3+, spin 1/2), 1.36 eV for interstitial Fe (2+, spin 1), 1.71 eV for Fe on P (2+, spin 3/2), 2.72 eV for interstitial P (3+), 2.89 eV for interstitial P (2+, spin 1/2), 3.17 eV for the Fe vacancy (2+), 1.68 eV for interstitial Fe (+, spin 3/2), 1.88 eV for P on Fe (+), 1.93 eV for the P vacancy (+), 2.31 eV for Fe on P (+, spin 2), 3.12 eV for the Fe vacancy (+, spin 1/2) and 3.43 eV for interstitial P (+). Where a defect costs more at a greater charge, by these energies it never takes that charge with the Fermi level in the gap. P on Fe (3+) has 6 P at 2.36 to 2.47 Å, where Fe had 6 P at 2.25 Å.", "n-type limit: −0.43 eV, counted from the conduction-band bottom into the gap, and so inside the band. Only with the Fermi level there would the Fe vacancy (2−) and the P vacancy (3−, spin 1) cost nothing. This is in the growth that favours n-type doping most, with chemical potentials, counted from the elements at 0 K, of −1.18 eV for Fe and −0.14 eV for P.", "In that growth, with the Fermi level at the conduction-band bottom, the formation energies, in the order in which the acceptors would pin it, are 0.86 eV for the Fe vacancy (2−), 1.29 eV for the P vacancy (3−, spin 1), 2.04 eV for the P vacancy (4−, spin 1/2), 1.68 eV for Fe on P (3−), 1.14 eV for the P vacancy (2−, spin 1/2), 1.89 eV for Fe on P (2−, spin 1/2), 2.63 eV for interstitial Fe (2−), 1.76 eV for the Fe vacancy (−, spin 1/2), 1.79 eV for the P vacancy (−), 2.43 eV for Fe on P (−, spin 1), 2.87 eV for interstitial Fe (−, spin 1/2) and 4.03 eV for interstitial P (−). Where a defect costs more at a greater charge, by these energies it never takes that charge with the Fermi level in the gap. Around the Fe vacancy (2−), its 6 nearest P (at first 2.25 Å away) move by under 0.05 Å on average.", "The Fe vacancy (4+), the Fe vacancy (3+), the P vacancy (3+) and the P vacancy (2+) are left out, since each doesn't hold that charge here, and takes electrons from the valence band or from distant atoms. The Fe vacancy (4−), the Fe vacancy (3−), interstitial Fe (4−), interstitial Fe (3−), interstitial P (3−), interstitial P (2−) and P on Fe (−) are left out, since each doesn't hold that charge here, and gives electrons to the conduction band or to distant atoms. Whether a defect holds a charge was tested only in PBEsol or r²SCAN, so a state that is left out might be held with the Fermi level between r²SCAN's band edge and HSE06's. Both limits lie beyond r²SCAN's own band edges, so such a state could pin the Fermi level sooner. A hole or an electron in a wide orbital that is made of a band's own states is taken to move with that band's edge from r²SCAN to HSE06. The formation energies above include that change, which is 1.01 eV for the Fe vacancy (2+), 0.50 eV for the Fe vacancy (+, spin 1/2), 0.50 eV for interstitial Fe (3+, spin 1/2), 1.01 eV for Fe on P (5+, spin 1), 0.50 eV for Fe on P (4+, spin 3/2), 0.32 eV for the P vacancy (3−, spin 1) and 0.95 eV for the P vacancy (4−, spin 1/2).", "The remaining notes are on the crystal's structure and ground state.", "The crystal lies 6 meV per atom above another structure of this formula, a measured one (COD 1539808) in space group C2/c."]}, "run_times": {"this_property": ["Our DFT code, r²SCAN single point (30 atoms, 20 k-points): 12 s on 4 vCPUs (Intel Xeon 6975P-C).", "Our DFT code, HSE06 single point with band energies (30 atoms, 36 k-points, bands at 7 k-points): 5.0 min on 32 vCPUs (AMD EPYC).", "Our DFT code, r²SCAN single point with band energies (30 atoms, 56 k-points, bands at 4 k-points): 18 s on 4 vCPUs (AMD EPYC).", "Our DFT code, r²SCAN DFPT Γ-point phonons, permittivity and Born charges with their ground state (30 atoms, 56 k-points, further k-points of its own for the field's response): 2.9 min on 16 vCPUs (AMD EPYC).", "pydefect, finite-size charge corrections, 211 runs: 2 to 5 s each on 4 vCPUs (AMD EPYC), summing to 11 min.", "Its runs, timed or not, include those on the perfect crystal, and any on an element, but not those behind its hull of competing phases."]}}